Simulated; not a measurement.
{"defect": "Al in place of N", "place": "2.0 Å from the electrode's outer plane at interface 1", "stack": "monoclinic ZrO₂(010) between TiN(001) electrodes with 5.5 more O per nm²", "series": ["The electrode's outermost N site at interface 1, in a stack of monoclinic ZrO₂(010) between TiN(001) electrodes with 5.5 more O per nm², by what takes it", "Al in place of N, in a stack of monoclinic ZrO₂(010) between TiN(001) electrodes with 5.5 more O per nm², by its depth"], "model": "The clean cell has 300 atoms and an area of 108 Å², with sides of 10.7 and 10.8 Å. It repeats the electrode and the oxide with no vacuum, so it's a shorted capacitor with two interfaces, whose outer planes of metal are 22.0 Å apart. The electrode is 5 atomic planes of rock-salt TiN(001). It's strained by +3.3% and −2.3% in the plane, to fit the oxide, which has r²SCAN's lattice. The oxide has 6 O atoms beyond its formula for each interface. From interface 1 to 2, its planes of 8 cations have 14, 16, 16, 16, 16, 16, 16 and 14 O atoms before, between and after them. The learned potential PET-MAD annealed its faces from 2200 K, with springs that kept the electrode whole and the layers from mixing. r²SCAN took the lowest of 3 such stacks, tried 14 local disturbances on it (none of the last round lowered it by over 0.06 eV), and relaxed its atoms and period. It is one model, and a real interface has many structures.", "method": "Plane-wave PAW DFT, with waves that fade out about a cutoff of 510 eV and end at 561, a shifted 2×2×1 k-mesh and 0.2 eV of Gaussian smearing, extrapolated to none. The meta-GGA r²SCAN relaxed all the atoms. The screened hybrid HSE06, the meta-GGA LAK and the GGA PBEsol are single points on its structures. Each functional's last run had a search for lower electronic states, and a free spin unless a note says otherwise. A hybrid gives the oxide the widest gap of these, and is the least suited to the metal. The learned potential PET-MAD relaxed 26 starts at this site. r²SCAN relaxed 3 of the resulting forms. Before r²SCAN's lowest form was chosen, another learned potential relaxed 64 distortions of the best so far, and r²SCAN relaxed 2 of the new forms that it gave. The lattice is the clean stack's. Every formation energy includes r²SCAN's step to a 4×4×1 mesh, which is +0.46 eV. The oxide's band edges are its bulk's in the same functional, lined up by the potential at its inner atoms. The cell is neutral, so any charge on the defect comes from the electrodes, whose Fermi level sets it. Every value is for this cell's 9.2 × 10¹³ defects per cm², with no correction to a lone defect. Inside the oxide that density favours smaller charges, lowers a positive defect's levels and raises a negative one's. No value has vibrations or temperature.", "known_errors": "Against 10 measured barriers for electrons, in stacks with stoichiometric interfaces, HSE06 was 1.34 eV off on average (42% of their size), mostly too low. That failed our check, as it did no better between like cases than predicting no change. Against 8 measured barriers for electrons, in stacks with oxidised interfaces, HSE06 was 0.80 eV off on average (25% of their size), mostly too low. That failed our check, as it did no better between like cases than predicting no change. A defect's shift of the barrier had the measured sign in 9 of 9 cases in HSE06, as a median over sites, though 7 of those medians were under 0.1 eV. No formation energy or size of a shift was checked. Where this model's barriers differ from a real gate's, a defect inside the oxide can take another charge there, and its energy differs by about its charge times that. In r²SCAN, doubling the cell's area (at one k-point) lowered the formation energies of charged defects inside the oxide by 0.07 to 0.21 eV in HfO₂ (four cases, averaging 3.5% of their mean size) and by 0.4 to 0.5 eV in SiO₂ (three, 23%). It moved two in amorphous Al₂O₃ by −0.1 and +0.7 eV, the second of which had rebuilt the small cell's glass, and two at an interface by up to 0.06 eV. A harder search, from other random starts, agreed within 0.02 eV in 22 of 23 sampled cases, and lowered one O vacancy in a glass by 1.4 eV (23%). Both used only PET-MAD. Further starts from another learned potential lowered 5 of 50 cases by over 0.1 eV, by a median of 0.4 eV (19%) and up to 4.8, and the method says whether this case had those. No search annealed, so a lower form can still be missed, above all in a glass.", "notes": ["In r²SCAN O121 has left its own site and taken the N's, so the values include that move.", "In r²SCAN O289, O126 and O121 have moved in a chain, so in effect one O has left its site, 1.7 Å from the electrode's outer plane at interface 1, for a place 6.5 Å away and in the electrode's outer plane at interface 1. So the values are of the defect together with that rearrangement."], "conventions": "A formation energy exchanges atoms with fcc Al and N₂ molecules. A solid element has its r²SCAN structure and no spin, and a hybrid's energy for a metal is a doubtful zero. Edges and peaks count from the Fermi level, and the near atoms' places from the defect, with z rising through the oxide from interface 1 to 2. The barrier runs from the Fermi level to the oxide's conduction edge. The bands' shift fades towards a far electrode because the two are shorted. The barrier's shift follows that of the bands back to the nearer interface, and a positive one raises the electrode's effective work function. A peak is one in the density of Kohn–Sham states on the oxide's atoms near the defect, between −5 and +2.8 eV, and isn't a charge transition level. An orbital of both spins that lay wholly on those atoms would count as two states.", "the_site_in_the_clean_stack_in_r²SCAN": [{"atom": "N100", "bonds_angstrom": ["Ti 2.04", "Ti 2.08", "Ti 2.15", "Ti 2.15", "Ti 2.22"], "bader_charge": -1.65}], "electron_barrier_of_the_clean_interface_eV": {"HSE06": 1.68, "LAK": 1.42, "r²SCAN": 1.39, "PBEsol": 1.18}, "agreement_of_the_functionals": {"formation_energy": "the same sign in all, with a spread of 1.13 eV, or 45% of its mean size", "shift_of_the_barrier": "the same sign in all, with a spread of 0.08 eV, or 21% of its mean size"}, "relaxed_structure": {"r²SCAN": {"bonds_angstrom": {"Al301": {"O292": 1.82, "O290": 1.82, "O126": 1.83, "O137": 1.98, "O121": 2.0, "O125": 2.09}}, "new_bonds_between_host_atoms_angstrom": {"Ti85–O121": 2.23, "Ti103–O121": 2.38, "Ti104–O126": 2.0, "N107–Zr129": 2.68, "Ti111–O121": 2.23, "Ti112–O121": 2.31, "O123–Zr136": 2.3, "Zr130–O291": 2.49, "Zr134–O289": 2.22}, "broken_bonds_angstrom": {"Ti105–O126": 3.72, "Ti118–O289": 3.73, "Ti119–O291": 3.5, "O121–Zr134": 4.61, "O123–Zr135": 3.49, "O126–Zr130": 4.5, "Zr129–O141": 2.99}, "largest_move_of_a_host_atom_angstrom": {"within 5 Å": 2.84, "beyond": 0.48}, "near_atoms_angstrom": {"Al301": [0.0, 0.0, 0.0], "O292": [0.72, 1.66, 0.16], "O290": [-0.26, -1.8, -0.17], "O126": [-1.74, 0.58, -0.07], "O137": [0.7, -0.45, 1.79], "O121": [0.0, 0.22, -1.99], "O125": [2.02, -0.46, -0.2], "Zr129": [1.57, -2.35, 0.62], "Ti112": [-0.43, -2.04, -2.07], "Zr133": [2.54, 0.81, 1.36], "Ti111": [2.18, -0.2, -2.13], "Ti104": [-2.25, 0.76, -2.0], "Ti103": [0.28, 2.57, -1.73], "O143": [-1.43, 1.57, 2.48], "Zr131": [-0.35, 2.93, 1.48], "Zr134": [-3.05, 0.15, 1.47], "O149": [-1.87, -0.82, 2.75]}}}, "other_minima_without_the_electronic_search": {"r²SCAN": [{"eV_higher": 3.05, "bonded_to": "five O"}]}, "electrons": {"HSE06": {"oxide_edges_nearest_the_defect_in_the_clean_stack_eV": {"valence": -3.53, "conduction": 1.68}, "those_edges_as_the_layer_of_defects_shifts_them_eV": {"valence": -3.88, "conduction": 1.33}, "peaks_that_it_adds_in_that_gap": "none found", "bader_charges": {"Al301": 2.58, "O292": -1.47, "O290": -1.43, "O126": -1.47, "O137": -1.44, "O121": -1.53, "O125": -1.4}, "their_changes_from_the_clean_stack": {"O292": -0.22, "O290": -0.2, "O126": -0.19, "O137": -0.11, "O121": -0.29, "O125": -0.1}, "spin_on_the_near_atoms_muB": 0.07, "shift_of_the_oxide's_bands_eV_by_distance_from_that_interface": {"5 Å": -0.35, "8 Å": -0.31, "11 Å": -0.25, "15 Å": -0.21, "18 Å": -0.17}}, "LAK": {"oxide_edges_nearest_the_defect_in_the_clean_stack_eV": {"valence": -2.86, "conduction": 1.42}, "those_edges_as_the_layer_of_defects_shifts_them_eV": {"valence": -3.18, "conduction": 1.1}, "peaks_that_it_adds_in_that_gap": "none found", "bader_charges": {"Al301": 2.59, "O292": -1.46, "O290": -1.42, "O126": -1.47, "O137": -1.44, "O121": -1.52, "O125": -1.39}, "their_changes_from_the_clean_stack": {"O292": -0.22, "O290": -0.2, "O126": -0.19, "O137": -0.12, "O121": -0.29, "O125": -0.11}, "spin_on_the_near_atoms_muB": 0.0, "shift_of_the_oxide's_bands_eV_by_distance_from_that_interface": {"5 Å": -0.32, "8 Å": -0.29, "11 Å": -0.23, "15 Å": -0.18, "18 Å": -0.14}}, "r²SCAN": {"oxide_edges_nearest_the_defect_in_the_clean_stack_eV": {"valence": -2.76, "conduction": 1.39}, "those_edges_as_the_layer_of_defects_shifts_them_eV": {"valence": -3.07, "conduction": 1.09}, "peaks_that_it_adds_in_that_gap": "none found", "bader_charges": {"Al301": 2.59, "O292": -1.45, "O290": -1.41, "O126": -1.46, "O137": -1.43, "O121": -1.5, "O125": -1.38}, "their_changes_from_the_clean_stack": {"O292": -0.23, "O290": -0.21, "O126": -0.2, "O137": -0.12, "O121": -0.3, "O125": -0.11}, "spin_on_the_near_atoms_muB": 0.0, "shift_of_the_oxide's_bands_eV_by_distance_from_that_interface": {"5 Å": -0.31, "8 Å": -0.28, "11 Å": -0.22, "15 Å": -0.18, "18 Å": -0.14}}, "PBEsol": {"oxide_edges_nearest_the_defect_in_the_clean_stack_eV": {"valence": -2.41, "conduction": 1.18}, "those_edges_as_the_layer_of_defects_shifts_them_eV": {"valence": -2.68, "conduction": 0.91}, "peaks_that_it_adds_in_that_gap": "none found", "bader_charges": {"Al301": 2.53, "O292": -1.4, "O290": -1.36, "O126": -1.41, "O137": -1.37, "O121": -1.45, "O125": -1.32}, "their_changes_from_the_clean_stack": {"O292": -0.23, "O290": -0.22, "O126": -0.2, "O137": -0.12, "O121": -0.3, "O125": -0.12}, "spin_on_the_near_atoms_muB": 0.0, "shift_of_the_oxide's_bands_eV_by_distance_from_that_interface": {"5 Å": -0.27, "8 Å": -0.25, "11 Å": -0.19, "15 Å": -0.16, "18 Å": -0.12}}}, "run_times": ["search of the defect's forms with the learned potential PET-MAD (300 atoms): 456 s on 16 vCPUs (Intel Xeon).", "relaxation with r²SCAN, 6 runs (300 atoms): 106 to 1,058 s each on 16 vCPUs (AMD EPYC, AMD EPYC 9755, Intel Xeon, Intel Xeon 6975P-C).", "single point with r²SCAN, 3 runs (300 atoms): 220 to 1,599 s each on 32 vCPUs (AMD EPYC, AMD EPYC 9755).", "relaxations with a learned potential, and not DFT (300 atoms): 11 s on one shared H100.", "single point with r²SCAN (300 atoms): 21 s on one H100.", "relaxation with r²SCAN (300 atoms): 34 s on one H100.", "single point with HSE06 (300 atoms): 459 s on one H200.", "single point with HSE06 (300 atoms): 719 s on one H100.", "single point with LAK (300 atoms): 577 s on 32 vCPUs (AMD EPYC).", "single point with LAK (300 atoms): 51 s on one H100.", "single point with PBEsol (300 atoms): 418 s on 32 vCPUs (AMD EPYC).", "single point with PBEsol (300 atoms): 33 s on one H100."]}